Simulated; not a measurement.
{"formula": "Zr0.238Ti0.762Te2", "space_group": "P-3m1", "property": "random alloy", "of": {"alloy": "Zr1-xTixTe2", "x": 0.762}, "method": {"name": "r²SCAN+rVV10 on a special quasirandom cell of 63 atoms, at 0 K and without the entropy of mixing", "program": "The DFT code, and icet 4.0 for the arrangement", "known_error": "We have no test on such alloys, and in our tests on eight alloys of two metals, the mixing energy missed the measured or fitted one by 17 meV per atom on average, and by 48 in Cu–Au."}, "notes": ["Neither end member was found to have moments, and the cell was calculated without spin.", "The distances are means over each shared site's 6 nearest atoms.", "The formation energy is relative to ω-Ti (lower in r²SCAN+rVV10 than its usual form), ω-Zr (lower in r²SCAN+rVV10 than its usual form) and trigonal Te."], "values": {"mixing_energy_meV_per_atom": 9.4, "interaction_parameter_eV_per_shared_site": 0.155, "formation_energy_eV_per_atom": -0.876, "density_g_per_cm3": 6.16, "volume_Å3_per_atom": 28.16, "volume_above_vegards_law_percent": 0.0, "mean_nearest_neighbour_distances_Å": {"Zr–Te": 2.87, "Ti–Te": 2.78}}, "structure": {"cell": {"a": 3.838, "c": 6.623}, "sites": [[{"Zr": 0.238, "Ti": 0.762}, "1a", 0, 0, 0], ["Te", "2d", "1/3", "2/3", 0.2585]], "relaxed_in": "r²SCAN+rVV10", "starting_structure": "one between the relaxed ZrTe2 and TiTe2, both begun in the structure of ZrTe2, which is a calculated one from the Materials Project"}, "ground_state": {"method": "r²SCAN+rVV10", "program": "dft", "energy_above_hull_meV_per_atom": 9}, "notes_on_the_results": {"notes": ["The mixing energy takes the end members on the cell's own k-points, and would be 9.3 meV per atom with them on their usual meshes. In our tests on small cells of metals, the k-points left errors of up to 4 meV per atom in the mixing energy.", "The structure is the supercell's average, in ZrTe2's symmetry, and the atoms lie up to 0.12 Å from its sites. A learned potential took the relaxation's first steps, and DFT finished it."]}, "run_times": {"this_property": ["r²SCAN+rVV10 single point, 4 runs (3 atoms): from 5 s (144 k-points, spin-polarised) to 8 s (450 k-points, spin-polarised, light settings) on 4 vCPUs, summing to 23 s.", "r²SCAN+rVV10 relaxation (3 atoms, 450 k-points, 7 steps): 19 s on 4 vCPUs (Intel Xeon Platinum 8375C).", "r²SCAN+rVV10 relaxation (3 atoms, 2,890 k-points, 6 steps): 9 s on 16 vCPUs (AMD EPYC).", "r²SCAN+rVV10 single point with band energies, 3 runs (3 atoms, 576 k-points): from 6 s (bands at 21 k-points) to 11 s (bands at 943 k-points) on 4 vCPUs, summing to 27 s.", "r²SCAN+rVV10 single point with density of states (3 atoms, 1,944 k-points): 8 s on 4 vCPUs (AMD EPYC 9R45).", "r²SCAN+rVV10+SOC single point with density of states (3 atoms, 1,944 k-points): 8 s on 16 vCPUs (AMD EPYC).", "r²SCAN+rVV10+SOC single point with band energies (3 atoms, 1,944 k-points, bands at 9 k-points): 45 s on 4 vCPUs (Intel Xeon Platinum 8259CL).", "The learned potential PET-MAD, first guess at the structure, which DFT may not use (3 atoms): 15 s on 4 vCPUs (AMD EPYC).", "r²SCAN+rVV10 single point, 6 runs (3 atoms): from 7 s (450 k-points, light settings) to 48 s (1,260 k-points) on 4 vCPUs (Intel Xeon), summing to 2.2 min.", "r²SCAN+rVV10 single point (63 atoms, 60 k-points): 7.7 min on 16 vCPUs (Intel Xeon).", "r²SCAN+rVV10 relaxation, 4 runs: from 14 s (3 atoms, 576 k-points, spin-polarised, 7 steps) to 7.1 min (63 atoms, 3×3×3 k-mesh, 6 steps) on 16 vCPUs (Intel Xeon), summing to 8.0 min.", "r²SCAN+rVV10 single point with band energies (3 atoms, 648 k-points, bands at 320 k-points): 16 s on 4 vCPUs (Intel Xeon).", "The learned potential PET-MAD, relaxations of the shaken end members, with the choice of their supercell, 2 runs: 26 s (63 atoms) and 48 s (81 atoms) on 4 vCPUs (AMD EPYC).", "HSE06 single point with band energies, 2 runs (3 atoms, 196 k-points, bands at 3 k-points): 16 to 25 s each on 16 vCPUs (Intel Xeon).", "icet and the learned potential PET-MAD, search for a special quasirandom structure, and its relaxation to start DFT from (63 atoms): 37 s on 4 vCPUs (Intel Xeon).", "Together these used 4.9 vCPU-hours.", "Of these, the runs added for a random alloy's supercell (methods run: r²SCAN+rVV10, a learned potential, HSE06) used 4.8 vCPU-hours.", "A calculation may also rest on runs that weren't added for it.", "Its runs, timed or not, include those on its pure end members."]}}